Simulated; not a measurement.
{"property": "XPS core-level shifts at a defect", "host": "bixbyite Sc₂O₃", "formula": "Sc2O3", "space_group": "Ia-3", "defect": "a vacancy of O next to a vacancy of O", "symbol": "v_O–v_O(0)", "charge": 0, "series": ["Core-level shifts of the host's atoms around native defects in bixbyite Sc₂O₃"], "method": "Every value is calculated by DFT, and not measured, in the plane-wave PAW program VASP 6.6.1. The cell has 160 sites, on a lattice from r²SCAN in our DFT code, with one mean-value k-point, a cutoff of 410 eV and the PAW files O and Sc_sv. The start is the lowest state of this charge in an earlier search of many sites, shapes and spins, in r²SCAN and HSE06. Its relaxation is in the meta-GGA r²SCAN, as a closed shell. That state's bonds, charges and core levels are used to choose at most three atoms, within 5.5 Å of the defect. On that structure, r²SCAN, the screened hybrid HSE06 and the GGA PBEsol give each one's binding energy as the difference of two total energies (ΔSCF), without and with a whole core hole. Its electron leaves the cell, the valence electrons relax, and the atoms and the other core electrons are held. The hole has no spin, and there is no spin–orbit coupling. Such an energy holds a constant of the PAW file, so only its shift is given, from a reference in the same supercell. Our own code aligns each cell with the perfect one by its far atoms' core levels, and takes out the potential of a charged defect's images, as Kumagai and Oba's point charges (Phys. Rev. B 89, 195205) in the crystal's calculated static permittivity. Bader charges are from critic2, with the smooth valence density summed in the whole density's basins, so they can differ from all-electron ones. The warm-ups start from neutral atoms' density, which in a charged cell draws a harmless warning from VASP's mixer (BRMIX).", "definitions": "A positive shift is to a higher binding energy. It's that between two peaks of one sample, with one Fermi level, in the limit of few defects. A defect that moves the Fermi level also moves all the peaks together, which isn't counted. A charged defect's own potential is counted, with no screening by free carriers or by a nearby defect of the other sign. The initial-state part is from the Kohn–Sham core level in the ground state, and the screening part is the rest, which is negative where the electrons screen the hole better than at the reference. The final state is the one that an SCF with a closed shell reached, and there are no satellites, widths or intensities. Few atoms lie beside a dilute defect, so a shift doesn't show that its peak could be seen. A small v is a vacancy.", "lab_check": "This method missed its lab check, whose mark was a mean miss of 25%. On 36 shifts of a host's atom with one or two known bonds changed, r²SCAN's mean miss was 0.63 eV, or 56% of the measured shifts' mean size (59% in HSE06 and 52% in PBEsol). Of the 34 that were measured at 0.3 eV or more, it gave 33 the right sign and 1 almost no shift, but it gave the smaller shift of Si–H in silicon the wrong sign. All are lines of O, C, Si, Ge or As, so no metal's line was checked, and none was measured at a lone defect in a bulk crystal. They are of the same bond at a surface, at an interface or in a film, where its strain, screening and charge differ. Our shift was too large in 13 of the 14 where our defect was charged (mostly O–H), and too small in 15 of the 22 where it was neutral. On 6 shifts between two forms of a guest, mostly in heavily doped or implanted samples, r²SCAN's mean miss was 2.55 eV (89%), with every sign right. Most of that miss is from two shifts in SiO₂ between forms of opposite charge, which it made about 2.5 times too large.", "known_error": "In our tests in r²SCAN, a cell about twice as large moved 35 shifts at 16 charged defects by a mean 0.02 eV (1.5% of their mean size) and at most 0.08, and 12 shifts at 6 neutral ones by a mean 0.04 eV (6%) and at most 0.15, at a deep defect in silicon. A cutoff of 600 eV with harder PAW files for the light elements moved 20 shifts by a mean 0.01 eV (0.7%). Like atoms' core levels in the perfect cells differ by up to 0.04 eV, and mostly by under 0.01, so a shift of under 0.1 eV means little. Searching 61 defects again, with three times the random moves, found a lower state at 7 of their 183 stable charges (4%).", "notes": ["In r²SCAN 0.80 electrons lie in Bader basins with no nucleus, in the vacancy or in bonds, and no atom's charge counts them."], "lines": [{"line": "Sc 2p", "atom": "Sc1", "which": "the Sc whose bonds the defect changes most, or one of several such, which is on or near a site of its own, 2.1 Å from the nearest part of the defect", "neighbours_in_r²SCAN": "4 O at 2.12 Å", "Bader_charge_in_r²SCAN_e": 1.56, "against": "the line of Sc on the same kind of site in the perfect crystal", "note": "With the hole the far atoms feel only part of the charge that they do of a hole in the perfect crystal (73% in PBEsol). So some charge may have fallen towards that hole, or another final state may lie close by, and this shift is less sure.", "shift_eV": {"r²SCAN": -1.65, "HSE06": -1.98, "PBEsol": -1.42}, "shift_from_the_mean_line_of_all_its_sites_eV": {"r²SCAN": -1.67, "HSE06": -2.01, "PBEsol": -1.44}, "agreement_between_methods": "The three methods agree on the sign. They span 0.56 eV, or 33% of their mean size.", "parts_in_r²SCAN_eV": {"initial_state": -0.29, "screening": -1.36}, "alignment_and_images_included_in_r²SCAN_eV": -0.07, "reference_sites_in_r²SCAN": [{"share": 0.25, "neighbours": "6 O at 2.12 Å", "Bader_charge_e": 2.08, "shift_from_the_mean_eV": 0.07}, {"is_this_atom's": true, "share": 0.75, "neighbours": "6 O at 2.08 to 2.16 Å", "Bader_charge_e": 2.07, "shift_from_the_mean_eV": -0.02}]}, {"line": "O 1s", "atom": "O8", "which": "of the O at and around the defect, the one with the largest initial-state shift, which is on or near a site of its own, 2.7 Å from the nearest part of the defect", "neighbours_in_r²SCAN": "4 Sc at 2.10 to 2.15 Å", "Bader_charge_in_r²SCAN_e": -1.4, "against": "the line of O in the perfect crystal", "shift_eV": {"r²SCAN": -0.01, "HSE06": -0.05, "PBEsol": 0.02}, "agreement_between_methods": "The three methods agree that it's within 0.1 eV of zero. They span 0.07 eV.", "parts_in_r²SCAN_eV": {"initial_state": 0.13, "screening": -0.14}, "alignment_and_images_included_in_r²SCAN_eV": -0.07, "reference_sites_in_r²SCAN": [{"neighbours": "4 Sc at 2.08 to 2.16 Å", "Bader_charge_e": -1.38}]}], "structure_in_r²SCAN": {"shape": "A 4-fold site of O is empty. A 4-fold site of O is empty. The two empty sites are 2.84 Å apart.", "largest_force_eV_per_Å": 0.02, "triplet_above_the_closed_shell_at_this_structure_and_k_point_eV": 0.65, "nearest_and_most_shifted_atoms": {"columns": "atom, x, y and z (Å from the defect's middle), Bader charge (e), and initial-state shift (eV; O 1s and Sc 2p) from its own site in the perfect crystal, or for one of the defect's own atoms from its reference", "rows": ["Sc1 0.000 0.000 -1.541 +1.56 -0.29", "Sc2 -0.040 2.448 1.292 +1.89 -0.16", "Sc3 0.040 -2.448 1.293 +1.89 -0.15", "Sc4 2.477 0.310 1.306 +1.82 -0.33", "Sc5 -2.477 -0.310 1.306 +1.81 -0.32", "Sc6 2.132 2.487 -1.169 +1.90 -0.33", "Sc7 -2.132 -2.487 -1.169 +1.90 -0.33", "O8 1.394 1.167 -2.622 -1.40 +0.13", "O9 -1.393 -1.168 -2.623 -1.40 +0.13", "O10 -1.284 -1.509 2.628 -1.40 +0.08", "O11 1.284 1.509 2.629 -1.40 +0.08", "O12 1.379 3.711 0.357 -1.40 +0.05", "O13 3.605 1.511 -0.093 -1.40 +0.03", "O14 -1.380 -3.711 0.357 -1.40 +0.05", "O15 -3.605 -1.511 -0.093 -1.40 +0.03", "O16 1.289 -1.527 -2.245 -1.39 -0.01"]}, "primitive_cell_Å": ["4.9169 4.9169 4.9169", "4.9169 -4.9169 -4.9169", "-4.9169 4.9169 -4.9169"], "supercell_matrix": [[1, 2, 1], [-2, -1, -1], [-1, 0, 1]], "nearest_image_Å": 13.9}, "run_times": ["r²SCAN relaxation in VASP, with core levels and a triplet's single point (158 atoms): 1,111 s on 16 vCPUs (AMD EPYC).", "r²SCAN relaxation of the perfect cell in VASP, with core levels (160 atoms): 527 s on 16 vCPUs (AMD EPYC).", "r²SCAN single point in VASP, and its Bader charges in critic2, 2 runs (158 to 160 atoms): 238 to 362 s each on 16 vCPUs (AMD EPYC).", "r²SCAN single points without a core hole and with each, in VASP, from a semilocal warm-up, 3 runs (158 to 160 atoms): 602 to 1,783 s each on 16 vCPUs (AMD EPYC, Intel Xeon).", "HSE06 single point without a core hole, in VASP, from a semilocal warm-up, 2 runs (158 to 160 atoms): 1,832 to 2,290 s each on 16 vCPUs (Intel Xeon).", "HSE06 single point with a core hole, in VASP, from a semilocal warm-up, 5 runs (158 to 160 atoms): 1,684 to 2,953 s each on 16 vCPUs (AMD EPYC).", "PBEsol single points without a core hole and with each, in VASP, from a semilocal warm-up, 3 runs (158 to 160 atoms): 610 to 1,555 s each on 16 vCPUs (AMD EPYC).", "PBEsol single point without a core hole, in VASP, from a semilocal warm-up (160 atoms): 157 s on 16 vCPUs (AMD EPYC)."]}